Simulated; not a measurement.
{"formula": "Ag3Au3In2", "space_group": "Pmmm", "property": "electric field gradients and quadrupole couplings", "method": {"name": "r²SCAN", "program": "dft", "known_error": "These runs use's own PAW data, which differ from the ground state's."}, "notes": ["The gradients are for atoms at rest. Vzz is the tensor's principal value of largest size. A coupling is the size of eQVzz/h, for the isotope's tabulated quadrupole moment Q (Stone, IAEA, INDC(NDS)-0833, 2021). A site's number counts its element's sites in the structure's order.", "Spin–orbit coupling is left out, which can move the gradients at and beside Au and In. In our tests it moved some heavy elements' by next to nothing, and Bi's in Bi₂Se₃ by over half."], "caution": "Some of these results are doubtful; see the notes after them.", "structure": {"cell": {"a": 4.21, "b": 4.323, "c": 8.078}, "sites": [["Ag", "1a", 0, 0, 0], ["Ag", "2s", 0.5, 0, 0.248], ["Au", "1c", 0, 0, 0.5], ["Au", "1f", 0.5, 0.5, 0], ["Au", "1h", 0.5, 0.5, 0.5], ["In", "2r", 0, 0.5, 0.2521]], "relaxed_in": "r²SCAN", "starting_structure": "a calculated one from the Alexandria database"}, "values": {"sites": {"Ag1": {"Vzz_1e21_V_per_m2": -3.93, "asymmetry": 0.66}, "Ag2": {"Vzz_1e21_V_per_m2": -3.06, "asymmetry": 0.33}, "Au1": {"Vzz_1e21_V_per_m2": -6.07, "asymmetry": 0.53, "Vzz_axis": "along a", "isotope": "197Au", "quadrupole_coupling_size_MHz": 80.3, "highest_NQR_line_MHz": 42.0}, "Au2": {"Vzz_1e21_V_per_m2": -8.31, "asymmetry": 0.03, "Vzz_axis": "along b", "isotope": "197Au", "quadrupole_coupling_size_MHz": 110, "highest_NQR_line_MHz": 55.0}, "Au3": {"Vzz_1e21_V_per_m2": -8.72, "asymmetry": 0.76, "Vzz_axis": "along b", "isotope": "197Au", "quadrupole_coupling_size_MHz": 115, "highest_NQR_line_MHz": 63.0}, "In": {"Vzz_1e21_V_per_m2": null}}}, "ground_state": {"method": "r²SCAN", "program": "dft", "energy_above_hull_meV_per_atom": 41, "magnetic_order": "none"}, "notes_on_the_results": {"notes": ["In 10²¹ V/m², Vzz comes out as −0.5 (asymmetry 0.47) at In. That isn't given as a value, since it changes much with the k-points.", "At Au1, a coarser mesh of k-points changes the gradient by 6%.", "At Au2, a coarser mesh of k-points changes the gradient by 8%.", "By Löwdin's projections in the DFT code, Au1's d orbitals hold 9.73 electrons, and dxy + dx²−y² − (dxz + dyz)/2 − dz² is −0.05, with z along the axis of Vzz; Au2's d orbitals hold 9.72 electrons, and dxy + dx²−y² − (dxz + dyz)/2 − dz² is −0.06, with z along the axis of Vzz; Au3's d orbitals hold 9.73 electrons, and dxy + dx²−y² − (dxz + dyz)/2 − dz² is −0.05, with z along the axis of Vzz. These counts move charge from anions to cations, so they compare only between sites with like neighbours, and to about 0.03 electron. A positive imbalance makes Vzz more positive, but uneven p orbitals, which aren't counted, often outweigh it.", "The gradient at Au1, Au2 and Au3 is less sure than the known error says. Those of linear gold(I) were 11 to 38% too small, and those of square-planar gold(III) up to 1.9 mm/s off, most of all where the measured one is near zero.", "At Ag1 and Ag2, a coarser mesh of k-points may change the gradient by up to a quarter, or by 0.04 × 10²¹ V/m² where it is small."]}, "run_times": {"this_property": ["r²SCAN single point with electric field gradients (8 atoms, 2,744 k-points): 38 s on 4 vCPUs (AMD EPYC).", "r²SCAN single point with electric field gradients on a coarser k-mesh as a check (8 atoms, 1,296 k-points): 82 s on 4 vCPUs (Intel Xeon).", "r²SCAN single point (8 atoms, 630 k-points): 42 s on 4 vCPUs (AMD EPYC).", "Together these used 11 vCPU-minutes."]}}